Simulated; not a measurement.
{"property": "binding of a point defect to a dislocation", "host": "Ge", "host_structure": "diamond-cubic", "dislocation": "90° Shockley partial", "burgers_vector": "1/6⟨112⟩, 2.32 Å long", "line": "⟨110⟩", "glide_plane": "{111}", "form": "glide set, with the single-period reconstruction, which in r²SCAN lies 0.05 eV/Å above the lowest form found", "defect": "Pd in place of Ge", "series": ["Substitutes for Ge, and its vacancy, at the 90° Shockley partial (single period) in Ge, by defect", "Pd in place of Ge at the dislocations of Ge, by dislocation", "Substitutional Pd at the 90° Shockley partial (single period) in diamond-cubic elements, by host"], "definition": "The defect's energy in the perfect crystal less that at its best place found at the core, each over the same cell without it, so that a positive value means attraction. The defect is defined by the atoms added and removed, and may take any shape. The main value has the Fermi level at the middle of each method's own gap, and on each side the charge that HSE06 makes stable there, among those found. The cores' own bands keep their filling.", "cell": "A periodic cell of 576 atoms, 16.1 Å long along the line, has two straight dislocations of opposite sign, joined by a ribbon of intrinsic stacking fault. Each lies 20 Å from the nearest other, and the cell was strained to cancel its mean stress, except along the line. One dislocation takes the defect.", "method": "Plane-wave PAW DFT in our DFT code, at 0 K, with no vibrations or spin–orbit coupling. Every run has a cutoff of 330 eV (the middle of its fade, and below the program's default for many elements), with our DFT code's larger frozen core for Ge, and Gaussian smearing of 0.01 eV. r²SCAN relaxed the structures, at its own lattice. The values in HSE06 and a dielectric-dependent r²SCAN hybrid (5.6% exact exchange, which is 1/ε∞ in r²SCAN) are single points on those. Each supercell's energy follows our DFT code's search for lower electronic states, magnetic ones included. The reference is a perfect supercell of 576 atoms with the same length along the line. Forces are under 0.02 eV/Å, at the k-point (¼, ¼, ¼). Charged cells have Kumagai and Oba's correction, with r²SCAN's static permittivity (a mean of 17.7), and the two cells are aligned by the potential at the atoms farthest from the cores. A charge counts only where our own test finds its carriers bound to the defect, and not spread through the cell or along a core. A carrier that only a hybrid's own relaxation would trap is missed.", "search": "At the core the learned potential PET-MAD made 66 relaxations, from unlike sites and from random leaps. At each charge of the main search another learned potential relaxed 46 starts. DFT relaxed 18 structures: the lowest of those and some sites picked for their strain or bonding, and at other charges its own lowest and some with a bond opened. The perfect crystal was searched likewise, with 5 in DFT.", "known_errors": "This kind of calculation missed its small check against measurements. In Si, r²SCAN binds neutral O 44% and neutral B 90% more strongly than measured, and neutral Au 53% more weakly, though measurements average over sites. A weaker check of sites, mostly against images of nitride alloys, passed with 9 of 10: in eight cases in GaN, AlN and diamond (four from one experiment) r²SCAN puts the solute on the observed side of the core, as its size alone would, and in GaN it picks the dislocation that gathers more Al, but not the one that gathers more Mg. Binding energies in other hosts, and the charge levels, are unchecked. In 15 repeats, a cell with 1.8 times the atoms changed r²SCAN's binding by 0.025 eV (3%) on average, and by up to 0.08 eV (20%) for a charged dopant in GaAs. In 5, a longer line changed it by 0.016 eV (1%) on average. In 29 random cases, two searches from different seeds, one twice as wide and neither with exchanges of atoms, gave main values within 0.05 eV in 25. For a vacancy and an interstitial in SiC they differed by 0.6 and 0.7 eV (19 and 66%). In 6 cases the energy at some charge differed by over 0.1 eV, so the other charges and the levels are less sure. On 67 bindings in 14 semiconductors, r²SCAN in VASP differed by 0.024 eV (2%) on average, and at most by 0.18 eV (43%), for Cu in InP. That leaves out five in which VASP ended in another spin state, and those in which it gave no value. In 58 tests of r²SCAN, PBEsol and RPBE on small cells, these settings gave forces within 0.5% of those at 600 eV with the default cores.", "doubts": ["Some of these results are doubtful; see the notes after them."], "charge": {"at_the_core": 0, "in_the_perfect_crystal": 0}, "binding_energy_eV": {"r²SCAN": 1.39, "HSE06": 1.58, "dielectric-dependent r²SCAN hybrid": 1.46}, "agreement": "All find attraction. They span 0.19 eV, or 13% of their mean size.", "by_charge": {"+2": {"r²SCAN at the core": "leaves holes in a band", "r²SCAN in the perfect crystal": "4 Ge at 2.42–2.43 Å, 0.0 μB"}, "+1": {"r²SCAN at the core": "not calculated", "r²SCAN in the perfect crystal": "4 Ge at 2.42 Å, 1.0 μB"}, "0": {"r²SCAN at the core": "4 Ge at 2.40–2.49 Å, 0.0 μB", "r²SCAN in the perfect crystal": "4 Ge at 2.40–2.41 Å, 0.0 μB", "binding_eV": {"r²SCAN": 1.39, "HSE06": 1.58}}, "−1": {"r²SCAN at the core": "4 Ge at 2.39–2.47 Å, 1.0 μB", "r²SCAN in the perfect crystal": "4 Ge at 2.38–2.41 Å, 1.0 μB", "binding_eV": {"r²SCAN": 1.43, "HSE06": 1.59}}, "−2": {"r²SCAN at the core": "4 Ge at 2.36–2.42 Å, 0.0 μB, but not stable while the clean core is neutral, so the core itself may hold these carriers", "r²SCAN in the perfect crystal": "4 Ge at 2.37–2.38 Å, 0.0 μB, and metastable, as freeing carriers to a band gains 0.14 eV"}}, "charge_levels": {"about": "Transitions between the charges that count, in eV above the perfect crystal's valence edge, so with no shallow, hydrogen-like ones. HSE06 has only the charges that r²SCAN makes stable, or nearly so, in or near its gap, at the core or in the crystal. The core's are given only within the window in which the clean core stays neutral, as judged by the clean array's bands and by opening a bond to trap two carriers.", "r²SCAN": {"crystal's_gap": 0.34, "in_the_perfect_crystal": {"+1/0": 0.03, "0/−1": 0.31}, "window": [0.02, 0.25], "at_the_core": "none found", "binding_eV_with_the_Fermi_level_at_the_window's_ends": [1.38, 1.39]}, "HSE06": {"crystal's_gap": 0.77, "in_the_perfect_crystal": {"+1/0": 0.07, "0/−1": 0.44, "−1/−2": 0.65}, "window": [0.04, 0.61], "at_the_core": {"0/−1": 0.44}, "binding_eV_with_the_Fermi_level_at_the_window's_ends": [1.56, 1.59]}}, "by_place": {"about": "r²SCAN's binding at each unlike place that it relaxed, with the charge 0 there and in the perfect crystal.", "columns": ["x from the core's middle (Å)", "y", "the clean site's volume (% over the crystal's)", "nearest atoms", "binding (eV)"], "rows": [[1.2, -0.5, -0.6, "4 Ge at 2.40–2.49 Å", 1.39], [-0.8, -0.5, 0.8, "4 Ge at 2.40–2.49 Å", 1.36], [-2.1, 0.1, 1.7, "4 Ge at 2.39–2.49 Å", 0.93], [1.1, 0.4, 1.3, "4 Ge at 2.40–2.44 Å", 0.81], [0.7, 3.4, 7.0, "4 Ge at 2.42–2.47 Å", 0.32], [-0.5, -4.1, -6.1, "4 Ge at 2.36–2.41 Å", 0.25], [10.0, 9.3, 0.1, "4 Ge at 2.39–2.42 Å", 0.1, "between the dislocations"]]}, "structures_in_r²SCAN": {"about": "Of the main states. Atoms are given in Å from the guest, with z along the line, and at the core y normal to {111}. The crystal's nearest neighbours are 2.46 Å apart. A Löwdin charge depends on its basis, and suits only a comparison of the two places.", "clean_core": {"period_ang": 4.02, "in_8.03_ang_of_line": {"rings_of_3_4_5_or_7_atoms": {"5": 2, "7": 6}, "atoms_without_their_four_usual_neighbours": {}}, "shortest_and_longest_bonds_ang": {"Ge–Ge": [2.4, 2.56]}, "least_and_greatest_bond_angle_deg": [96, 134]}, "at_the_core": {"ang_from_the_core's_middle": 1.3, "side": "the extra half-plane's (compressed)", "clean_site's_Voronoi_volume_percent_over_the_crystal's": -0.6, "clean_site's_neighbours": {"Ge": 4}, "electron's_potential_energy_at_the_clean_site_over_the_far_atoms'_eV": 0.05, "nearest_atoms": "4 Ge at 2.40–2.49 Å", "ang_off_its_site": 0.33, "host_atoms_that_moved_over_0.3_bonds": 0, "Lowdin_charge_e": 0.4, "moment_added_to_the_cell_muB": 0.0, "atoms": ["Pd 0.00 0.00 0.00", "Ge 1.02 0.69 2.05", "Ge 1.39 0.60 -1.93", "Ge 0.68 -2.35 -0.35", "Ge -2.08 -0.18 1.36", "Ge -3.05 0.73 -0.72", "Ge -2.09 -0.19 -2.89", "Ge 0.81 3.18 1.70", "Ge -1.53 -3.36 -0.49", "Ge 0.28 -0.20 -3.90", "Ge 0.87 3.10 -2.28", "Ge -2.61 -2.56 1.53", "Ge 3.51 -0.03 1.83", "Ge -0.42 3.97 -0.35", "Ge 1.75 -3.27 1.66", "Ge 0.17 -0.20 4.23", "Ge -2.83 3.21 -0.49", "Ge 3.75 -0.01 -2.19"]}, "in_the_perfect_crystal": {"nearest_atoms": "4 Ge at 2.40–2.41 Å", "ang_off_its_site": 0.01, "host_atoms_that_moved_over_0.3_bonds": 0, "Lowdin_charge_e": 0.4, "moment_added_to_the_cell_muB": 0.0, "relaxation_volume_from_the_cell's_pressure_ang3": -1.5, "atoms": ["Pd 0.00 0.00 0.00", "Ge 0.98 -0.88 -2.01", "Ge 1.16 -0.64 2.01", "Ge -2.24 -0.87 -0.17", "Ge 0.07 2.40 0.15", "Ge 3.34 -0.01 -1.95", "Ge 1.13 -3.15 1.95", "Ge -3.37 -0.01 1.90", "Ge -1.11 3.19 -1.91", "Ge -2.34 -3.31 -0.05", "Ge 0.02 0.03 4.05", "Ge 2.34 3.31 0.04", "Ge -0.03 -0.02 -4.06", "Ge 1.14 -3.32 -2.05", "Ge 3.51 0.03 2.05", "Ge -1.15 3.32 2.06", "Ge -3.51 -0.02 -2.07"]}}, "notes_on_the_results": {"doubts": ["With the guest replaced by Ge again, the dislocation relaxed up to 0.39 eV below the clean cell in r²SCAN. In every method such a fall is taken off the binding of each state whose core has changed in that way, which the main one's hasn't. A state that is only about halfway there is unsure by the whole fall, and a level includes any difference between its two charges' falls.", "Our DFT code warned of gap_may_close in HSE06 and the dielectric-dependent r²SCAN hybrid."]}, "run_times": ["r²SCAN relaxation of the host alone in the dipole's cell, with a search for lower electronic states, in our DFT code (576 atoms): 386 s on 32 vCPUs (AMD EPYC).", "a search of a defect's sites and shapes, with the learned potential PET-MAD, 2 runs (576 atoms): 280 to 291 s each on 16 vCPUs (AMD EPYC).", "r²SCAN relaxation of the defect in the dipole's cell, with a search for lower electronic states, in our DFT code, 18 runs (576 atoms): 40 to 153 s each on one H100.", "relaxations with a learned potential, and not DFT, 9 runs (576 atoms): 4 to 9 s each on one shared H100.", "r²SCAN relaxation of the host after the guest has left, in the dipole's cell, with a search for lower electronic states, in our DFT code, 2 runs (576 atoms): 27 s each on one H100.", "HSE06 single point of the defect in the dipole's cell, with a search for lower electronic states, in our DFT code, 3 runs (576 atoms): 61 to 64 s each on one H100.", "HSE06 single point of the host alone in the dipole's cell, with a search for lower electronic states, in our DFT code (576 atoms): 48 s on one H200.", "HSE06 single point of the host after the guest has left, in the dipole's cell, with a search for lower electronic states, in our DFT code (576 atoms): 49 s on one H100.", "r²SCAN relaxation of carriers that the clean core traps, in the dipole's cell, with a search for lower electronic states, in our DFT code, 2 runs (576 atoms): 402 to 1,248 s each on 32 vCPUs (AMD EPYC).", "dielectric-dependent r²SCAN hybrid single point of the defect in the dipole's cell, with a search for lower electronic states, in our DFT code (576 atoms): 71 s on one H100.", "dielectric-dependent r²SCAN hybrid single point of the host alone in the dipole's cell, with a search for lower electronic states, in our DFT code (576 atoms): 57 s on one H200.", "r²SCAN relaxation of the host alone in the perfect supercell, with a search for lower electronic states, in our DFT code (576 atoms): 359 s on 32 vCPUs (AMD EPYC).", "r²SCAN relaxation of the defect in the perfect supercell, with a search for lower electronic states, in our DFT code, 5 runs (576 atoms): 49 to 65 s each on one H100.", "HSE06 single point of the defect in the perfect supercell, with a search for lower electronic states, in our DFT code, 5 runs (576 atoms): 61 to 76 s each on one H100.", "HSE06 single point of the host alone in the perfect supercell, with a search for lower electronic states, in our DFT code (576 atoms): 46 s on one H200.", "dielectric-dependent r²SCAN hybrid single point of the defect in the perfect supercell, with a search for lower electronic states, in our DFT code (576 atoms): 71 s on one H100.", "dielectric-dependent r²SCAN hybrid single point of the host alone in the perfect supercell, with a search for lower electronic states, in our DFT code (576 atoms): 62 s on one H200."]}